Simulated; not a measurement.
{"formula": "Hf3Zn4Ga2", "space_group": "C2/m", "property": "orbital make-up of the electronic states", "method": {"name": "r²SCAN, with Löwdin's projections of the states", "program": "our DFT code", "known_error": "In our tests on 61 crystals, our DFT code and VASP agreed within 0.05 eV on a centre and 1 point on a share nine times in ten, but another choice of orbitals often changes a share by 10 to 60% of itself, and typically moves a centre by 0.1 eV, or by 0.3 for an early metal's d and 0.7 for a metal's p."}, "notes": ["Our DFT code projects the states on free atoms' orbitals, made orthogonal by Löwdin's method, and our own script averages over energy, so counts and shares are approximate.", "A shell's centre is the mean energy of the middle 80% of its filled states, over all its element's atoms, and its marks are the means around their 10% and 90% points. Its count includes its share of the bonds, so a formally empty shell has one too.", "In our tests against measurement (in arXiv:1505.05245 and arXiv:2007.11150), r²SCAN put the d states of Zn and Cd 1.6 to 3.2 eV too high.", "Energies are from the Fermi level, and states are counted down to −17 eV. A shell may have gaps between its marks, so its centre is a mean and needn't be a level. Weight in a distant band can pull a mark far out, and the centre too.", "Densities of states are of both spins, and are converged to about 5%, except beside narrow peaks and in dips. Those at the Fermi level are averaged over about 0.1 eV, so beside a steep edge they take in its tail.", "The rest of the states lies in shells that aren't named, such as most elements' outer s, or in no orbital, as between the atoms. Most metals' empty p shells aren't projected on, so their neighbours' counts and shares take in part of that weight.", "These states are calculated without spin–orbit coupling, which would split Hf 5d."], "values": {"filled_shells": {"Hf 5d": {"electrons_per_atom": 3.5, "centre_eV": -2.24, "lower_mark_eV": -6.5, "upper_mark_eV": -0.4}, "Zn 3d": {"electrons_per_atom": 9.9, "centre_eV": -7.6, "lower_mark_eV": -8.1, "upper_mark_eV": -7.1}, "Ga 4s": {"electrons_per_atom": 1.2, "centre_eV": -7.33, "lower_mark_eV": -9.5, "upper_mark_eV": -3.6}, "Ga 4p": {"electrons_per_atom": 3.0, "centre_eV": -3.16, "lower_mark_eV": -7.1, "upper_mark_eV": -1.0}}, "states_at_the_fermi_level_per_eV_per_atom": 0.34, "mean_states_per_eV_per_atom_in_ranges_from_the_fermi_level": {"−1.5 to 0 eV": 0.51, "−0.3 to 0 eV": 0.37, "0 to 0.3 eV": 0.32, "0 to 1.5 eV": 0.29}, "shares_at_the_fermi_level_percent": {"Hf 5d": 75, "Ga 4p": 9, "Zn 3d": 2, "the rest": 14}, "states_at_the_fermi_level_per_eV_per_atom_of_its_element": {"Hf 5d": 0.76, "Zn 3d": 0.016, "Ga 4s": 0.007, "Ga 4p": 0.13}}, "structure": {"cell": {"a": 9.718, "b": 4.256, "c": 8.019, "beta": 116.15}, "sites": [["Hf", "2a", 0, 0, 0], ["Hf", "4i", 0.3318, 0, 0.3346], ["Zn", "4i", 0.0497, 0, 0.3854], ["Zn", "4i", 0.2743, 0, 0.944], ["Ga", "4i", 0.3902, 0, 0.7243]], "relaxed_in": "r²SCAN", "starting_structure": "a calculated one from the Alexandria database"}, "ground_state": {"method": "r²SCAN", "program": "our DFT code", "energy_above_hull_meV_per_atom": 1, "magnetic_order": "none"}, "notes_on_the_results": {"notes": ["Within 1.5 eV of the Fermi level the density of states, per eV and atom and averaged over about 0.1 eV, is highest (0.66) at −0.75 eV. It stays above half of that from −2.83 to +0.08 eV, which reaches beyond those 1.5 eV. Within 1.5 eV of the Fermi level it is lowest (0.19) at +0.85 eV."]}, "run_times": {"this_property": ["Our DFT code, r²SCAN single point with density of states (9 atoms, 10×10×10 k-mesh, 18×18×18 k-mesh for the density of states): 1.7 min on 16 vCPUs (AMD EPYC)."]}}